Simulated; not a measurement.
{"formula": "Ba6Bi3O2", "space_group": "I4/mmm", "property": "phonon-limited electrical resistivity", "method": {"name": "An attempt at harmonic phonons and their coupling to the electrons by linear response in PBEsol, with spin–orbit coupling", "program": "dft", "known_error": "In our tests on 16 heavy metals it gave 0.6 to 1.3 times the measured resistivities, and typically 0.85 times."}, "notes": ["The second relaxation and the linear response have no dispersion forces.", "The second relaxation has no spin–orbit coupling.", "It's in PBEsol since we don't run r²SCAN's linear response with spin–orbit coupling."], "caution": "The crystal's structure or ground state is in some doubt; see the notes after the results.", "structure": {"cell": {"a": 5.301, "c": 28.404}, "sites": [["Ba", "4e", 0, 0, 0.3052], ["Ba", "8g", 0, 0.5, 0.0857], ["Bi", "2a", 0, 0, 0], ["Bi", "4e", 0, 0, 0.1753], ["O", "4e", 0, 0, 0.3944]], "relaxed_in": "r²SCAN+rVV10", "starting_structure": "a calculated one from the Alexandria database"}, "values": {"resistivity_300K_microohm_cm": null}, "ground_state": {"method": "r²SCAN+rVV10", "program": "dft", "energy_above_hull_meV_per_atom": 64, "magnetic_order": "none"}, "notes_on_the_results": {"notes": ["No value is given. Its phonons are real at the calculated wavevectors but come out imaginary between them, as they do in a crystal that is nearly unstable, or on a mesh that is too coarse. One such is 1.2i meV, which may be a real instability or the interpolation's fault. There were 2 runs, in which the phonons' mesh, the k-points and the Fermi surface's mesh stood for supercells of the following widths. At 16, 32 and 95 Å, some phonons came out imaginary between the calculated wavevectors. At 23, 47 and 93 Å, the same happened. No larger mesh was tried, by our limits on a calculation's memory and time. For the linear response, the crystal was first relaxed again in PBEsol, where its volume is 2.3% smaller.", "The remaining notes are on the crystal's structure and ground state.", "Spin–orbit coupling takes the ground state's density of states at the Fermi level from 0.54 to 0.36 per eV per atom. So large a change may come from a sharp peak, and is then unreliable."]}, "run_times": {"this_property": ["PBEsol single point (11 atoms, 25 k-points): 7 s on 4 vCPUs (AMD EPYC).", "PBEsol relaxation (11 atoms, 100 k-points, 5 steps): 22 s on 4 vCPUs (AMD EPYC).", "PBEsol relaxation (11 atoms, 256 k-points, 4 steps): 9 s on 16 vCPUs (AMD EPYC).", "PBEsol+SOC DFPT electron–phonon coupling with its ground state, Boltzmann resistivity and Eliashberg equations, completed despite an imaginary phonon, 2 runs (11 atoms): 88 min (72 k-points, 9-point q-mesh, 1,944-point fine k- and q-mesh) and 6.0 h (200 k-points, 25-point q-mesh, 1,600-point fine k- and q-mesh) on 60 vCPUs.", "Together these used 448 vCPU-hours."]}}